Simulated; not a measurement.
{"formula": "ScAg2Ga", "space_group": "F-43m", "property": "Bader charges", "method": {"name": "r²SCAN, with Bader's analysis of the density", "program": "our DFT code", "known_error": "In our tests on over 100 crystals, our DFT code's and VASP's mean charges of an element differed by 0.01 e in the median, and by about 0.3 e at most, in perchlorates, where our DFT code's match a calculation with all the electrons."}, "notes": ["Sites are numbered by element in the order of the structure's list, and are given only where an element's atoms differ by 0.05 e or more.", "A Bader charge is not an oxidation state: in a salt it's usually smaller, and in an alloy it also counts how the atoms share the space.", "Our own script averages the atoms' charges, and gives any maximum of the density on a bond between two like atoms of a non-metal or metalloid to those atoms.", "Electrons between the atoms, as in an electride, count as an atom's unless the density has a maximum there."], "structure": {"cell": {"a": 6.566}, "sites": [["Sc", "4a", 0, 0, 0], ["Ag", "4b", 0.5, 0.5, 0.5], ["Ag", "4c", 0.25, 0.25, 0.25], ["Ga", "4d", 0.75, 0.75, 0.75]], "relaxed_in": "r²SCAN", "starting_structure": "a calculated one from the Open Quantum Materials Database"}, "values": {"mean_charges_e": {"Sc": 1.51, "Ag": -0.51, "Ga": -0.49}, "charges_of_unlike_sites_e": {"Ag1": -0.42, "Ag2": -0.59}, "mean_basin_volumes_Å3": {"Sc": 11.5, "Ag": 19.9, "Ga": 19.6}}, "ground_state": {"method": "r²SCAN", "program": "our DFT code", "energy_above_hull_meV_per_atom": 75, "magnetic_order": "none"}, "notes_on_the_results": {"notes": ["The remaining notes are on the crystal's structure and ground state.", "Another structure of this formula, one built by analogy with a form of ScAg₂Al, in space group Fm-3m, lies 6 meV per atom below the crystal."]}, "run_times": {"this_property": ["Our DFT code, r²SCAN single point with Bader charges (4 atoms, 14×14×14 k-mesh): 10 s on 4 vCPUs (AMD EPYC)."]}}